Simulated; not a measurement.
{"formula": "C16H17NO4S2", "space_group": "P-1", "property": "relaxed structure and formation energy", "method": {"name": "r²SCAN+rVV10", "program": "dft", "known_error": "On molecular and organic crystals with hydrogen in our tests, none with a Hubbard U, it put 14 formation energies 0.1 eV per atom below their measured enthalpies, and made volumes 5% too small, on average. Its competing phases and elements may have used any of our builds. Put on one zero, their energies agreed within 0.13 meV per atom in nine of ten, but about one magnetic run in fifty ended in another state."}, "notes": ["The hull is built from a list of measured and predicted phases of these elements, in the same method. Most of those were relaxed by a learned potential and then loosely by DFT, which in a few left the potential's cell as it was.", "The formation energy leaves out zero-point energy, which matters with so much hydrogen.", "The cohesive energy is relative to free atoms, and not to free molecules.", "An organic compound can lie far above the hull and still keep, since its bonds change only over high barriers.", "The groups are judged by their atoms' distances, and leave out bonds to metals.", "A label such as C1 counts that element's sites, in the structure's order.", "The formation energy is relative to graphite, H₂ molecules, O₂ molecules, N₂ molecules and orthorhombic S₈.", "Our list of phases has no other structure of this formula, so none was compared.", "In a crystal of molecules, the gap in r²SCAN+rVV10 was typically 35 to 45% narrower than by G₀W₀ in our tests."], "values": {"formation_energy_eV_per_atom": -0.198, "energy_above_hull_meV_per_atom": 218, "cohesive_energy_eV_per_atom": 4.83, "band_gap_eV": 2.36, "gap_is_direct": true, "least_direct_gap_eV": 2.36, "density_g_per_cm3": 1.57, "volume_Å3_per_atom": 9.27, "magnetic_order": "none", "covalent_groups_of_non_metals_per_formula_unit": {"C16H17NO4S2": 1}, "dimensions_of_bonding": 0, "is_polar": false, "nearest_neighbours_Å": {"C–H": 1.08, "C–O": 1.22, "C–N": 1.34, "C–C": 1.36, "C–S": 1.67}, "neighbours": {"C1 and C7": "1 O at 1.36 Å and 2 C at 1.39 to 1.40 Å", "C2, C6, C11 and C15": "1 H at 1.08 Å and 2 C at 1.36 to 1.43 Å (C–C–C 119 to 122°)", "C3 and C8": "2 H at 1.09 to 1.10 Å (109° apart), 1 O at 1.41 to 1.42 Å and 1 C at 1.52 Å (O–C–C 111 to 112°)", "C4 and C16": "2 H at 1.09 to 1.10 Å (109° apart), 1 N at 1.47 Å and 1 C at 1.52 Å (N–C–C 111°)", "C5 and C9": "3 C at 1.36 to 1.49 Å", "C10": "3 H at 1.09 Å and 1 O at 1.43 Å", "C12": "2 O at 1.22 and 1.37 Å and 1 C at 1.43 Å", "C13": "2 H at 1.09 Å (110° apart), 1 C at 1.49 Å and 1 S at 1.81 Å (C–C–S 111°)", "C14": "1 N at 1.34 Å and 2 S at 1.67 and 1.79 Å", "H1, H2, H3, H4, H5, H6, H7, H8, H9, H10, H11, H12, H13, H14, H15, H16 and H17": "1 C at 1.08 to 1.10 Å", "O1, O2 and O3": "2 C at 1.36 to 1.43 Å (109 to 122° apart)", "O4": "1 C at 1.22 Å", "N": "3 C (1 at 1.34 and 2 at 1.47 Å)", "S1": "2 C at 1.79 and 1.81 Å (103° apart)", "S2": "1 C at 1.67 Å"}, "lowest_mixture_of_other_formulas": [{"formula": "C", "share_of_atoms": 0.369}, {"formula": "H2O", "space_group": "R-3", "share_of_atoms": 0.3, "formation_energy_eV_per_atom": -1.067, "structure_is_from": "the Materials Project"}, {"formula": "CH4", "space_group": "I-43m", "share_of_atoms": 0.156, "formation_energy_eV_per_atom": -0.258, "structure_is_from": "the Materials Project"}, {"formula": "(NH4)2S5", "space_group": "P2_1/c", "share_of_atoms": 0.141, "formation_energy_eV_per_atom": -0.3, "structure_is_from": "the Materials Project"}, {"formula": "(NH4)2S", "space_group": "Fm-3m", "share_of_atoms": 0.034, "formation_energy_eV_per_atom": -0.377, "structure_is_from": "OQMD"}], "energy_above_that_mixture_meV_per_atom": 218}, "structure": {"cell": {"a": 6.875, "b": 7.87, "c": 14.485, "alpha": 75.49, "beta": 87.05, "gamma": 77.88}, "sites": [["C", "2i", 0.0185, 0.2948, 0.4009], ["C", "2i", 0.0306, 0.9649, 0.6479], ["C", "2i", 0.0622, 0.6301, 0.1255], ["C", "2i", 0.0676, 0.2148, 0.9429], ["C", "2i", 0.0837, 0.1646, 0.3496], ["C", "2i", 0.1567, 0.7018, 0.5465], ["C", "2i", 0.2048, 0.9621, 0.5953], ["C", "2i", 0.2096, 0.4895, 0.8106], ["C", "2i", 0.2673, 0.1698, 0.2979], ["C", "2i", 0.2529, 0.2261, 0.633], ["C", "2i", 0.2682, 0.8293, 0.545], ["C", "2i", 0.2878, 0.4433, 0.3448], ["C", "2i", 0.3492, 0.0314, 0.2444], ["C", "2i", 0.349, 0.1954, 0.0472], ["C", "2i", 0.3632, 0.3047, 0.2963], ["C", "2i", 0.3545, 0.3443, 0.8773], ["H", "2i", 0.0218, 0.9304, 0.3153], ["H", "2i", 0.0156, 0.8213, 0.9917], ["H", "2i", 0.1137, 0.5178, 0.0918], ["H", "2i", 0.1059, 0.0986, 0.9117], ["H", "2i", 0.1094, 0.3051, 0.6041], ["H", "2i", 0.1912, 0.6743, 0.1447], ["H", "2i", 0.1594, 0.6053, 0.8418], ["H", "2i", 0.2023, 0.6023, 0.5057], ["H", "2i", 0.2371, 0.1741, 0.7099], ["H", "2i", 0.2839, 0.5321, 0.7429], ["H", "2i", 0.3402, 0.8959, 0.2846], ["H", "2i", 0.365, 0.3086, 0.62], ["H", "2i", 0.4037, 0.8322, 0.5035], ["H", "2i", 0.4233, 0.2389, 0.8416], ["H", "2i", 0.4711, 0.401, 0.8988], ["H", "2i", 0.4991, 0.3137, 0.2562], ["H", "2i", 0.5025, 0.0368, 0.2224], ["O", "2i", 0.0418, 0.4272, 0.7893], ["O", "2i", 0.1244, 0.4228, 0.4019], ["O", "2i", 0.322, 0.0839, 0.5872], ["O", "2i", 0.3573, 0.5752, 0.3415], ["N", "2i", 0.2531, 0.2623, 0.9632], ["S", "2i", 0.2087, 0.0699, 0.1358], ["S", "2i", 0.4241, 0.7773, 0.9327]], "relaxed_in": "r²SCAN+rVV10", "before_relaxation": {"source": "a measured one from the Crystallography Open Database", "space_group": "P-1", "cell": {"a": 7.003, "b": 7.994, "c": 14.803, "alpha": 75.43, "beta": 86.64, "gamma": 78.36}, "sites": [["C", "2i", 0.0084, 0.2912, 0.3981], ["C", "2i", 0.0384, 0.9637, 0.6492], ["C", "2i", 0.0524, 0.6311, 0.1198], ["C", "2i", 0.0686, 0.2168, 0.9467], ["C", "2i", 0.0733, 0.165, 0.3477], ["C", "2i", 0.1612, 0.709, 0.5491], ["C", "2i", 0.208, 0.9636, 0.597], ["C", "2i", 0.2181, 0.4831, 0.8191], ["C", "2i", 0.2545, 0.1725, 0.2962], ["C", "2i", 0.2599, 0.2252, 0.632], ["C", "2i", 0.2691, 0.8356, 0.5469], ["C", "2i", 0.2732, 0.4405, 0.3437], ["C", "2i", 0.3358, 0.0369, 0.243], ["C", "2i", 0.3445, 0.194, 0.0492], ["C", "2i", 0.3469, 0.3046, 0.2957], ["C", "2i", 0.3561, 0.3398, 0.8833], ["H", "2i", 0.002, 0.9508, 0.3176], ["H", "2i", 0.0043, 0.8143, 0.9958], ["H", "2i", 0.0923, 0.5342, 0.0901], ["H", "2i", 0.0962, 0.1156, 0.9198], ["H", "2i", 0.137, 0.2914, 0.6061], ["H", "2i", 0.169, 0.6659, 0.1351], ["H", "2i", 0.1762, 0.5806, 0.8482], ["H", "2i", 0.2017, 0.6242, 0.5154], ["H", "2i", 0.2448, 0.1792, 0.698], ["H", "2i", 0.2864, 0.526, 0.7617], ["H", "2i", 0.3293, 0.9206, 0.2818], ["H", "2i", 0.3539, 0.3006, 0.6213], ["H", "2i", 0.3836, 0.8361, 0.5118], ["H", "2i", 0.4142, 0.2502, 0.8509], ["H", "2i", 0.46, 0.3887, 0.9011], ["H", "2i", 0.4639, 0.3085, 0.2627], ["H", "2i", 0.4718, 0.0408, 0.228], ["O", "2i", 0.0521, 0.4257, 0.7975], ["O", "2i", 0.1109, 0.4213, 0.3985], ["O", "2i", 0.3249, 0.0844, 0.5891], ["O", "2i", 0.3416, 0.5689, 0.3409], ["N", "2i", 0.2527, 0.2595, 0.9675], ["S", "2i", 0.2024, 0.0741, 0.1363], ["S", "2i", 0.4323, 0.7827, 0.931]]}}, "measured": ["Measured at an unlisted temperature: a = 7.003 Å, b = 7.994 Å, c = 14.803 Å, α = 75.43°, β = 86.64° and γ = 78.36° (Devarajegowda et al., Acta Crystallographica E, 2013; COD 2237317). The relaxed volume is 5.6% smaller. In the measured cell, the relaxed fractional coordinates put every atom but H within 0.15 Å of its measured place, and every H within 0.28 Å. A measured place of H is often rough, above all where it was found with X-rays, which hardly see H and put it too near the atom that it is bonded to."], "notes_on_the_results": {"notes": ["DFT reaches this structure both by itself and after a learned potential has taken the relaxation's first steps. No distortion of lower symmetry was looked for, except any that an order of spins or orbitals brings, so the crystal may be unstable against one.", "Its volume ends 6% smaller than in the measured structure from which it began. The calculation leaves out thermal and zero-point expansion.", "The strongest bonds, judged by their lengths, form separate C₁₆H₁₇O₄NS₂ groups, and the shortest contact between those is H–H at 2.11 Å. Between atoms other than H it is C–O at 2.90 Å.", "No moments survive from a start with parallel spins.", "The band gap is direct, at the zone-boundary point k = (0, 0, 0.5). Here k is in the reciprocal axes of the conventional cell."]}, "run_times": {"relaxation_and_ground_state": ["The learned potential PET-MAD, first guess at the structure, which DFT may not use (80 atoms): 61 s on 4 vCPUs (AMD EPYC).", "r²SCAN+rVV10 single point, 2 runs (80 atoms, 18 k-points, spin-polarised): 19 to 41 s each on 16 vCPUs (Intel Xeon).", "r²SCAN+rVV10 relaxation, 4 runs (80 atoms): from 21 s (12 k-points, 7 steps) to 65 s (60 k-points, 2 steps) on 16 vCPUs, summing to 2.6 min.", "r²SCAN+rVV10 single point with band energies, 2 runs (80 atoms, 18 k-points): 25 s (bands at 94 k-points) and 59 s (bands at 38 k-points) on 16 vCPUs (AMD EPYC).", "Together these used 84 vCPU-minutes."]}}